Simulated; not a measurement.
{"formula": "NiRhIr4", "space_group": "P4/mmm", "property": "relaxed structure and formation energy", "method": {"name": "r²SCAN", "program": "dft", "known_error": "On alloys and other crystals with few anions or none in our tests, it missed measured formation enthalpies by 0.05 eV per atom and volumes by 1.5% on average. Its competing phases and elements may have used any of our builds. Put on one zero, their energies agreed within 0.13 meV per atom in nine of ten, but about one magnetic run in fifty ended in another state."}, "notes": ["A learned potential took the relaxation's first steps, and DFT finished it. No distortion of lower symmetry was looked for, except any that an order of spins or orbitals brings, so the crystal may be unstable against one.", "The values with spin–orbit coupling rest on a further run, with no atom moved. All the others leave it out.", "The hull is built from a list of measured and predicted phases of these elements, in the same method. Most of those were relaxed by a learned potential and then loosely by DFT, which in a few left the potential's cell as it was.", "In our tests the cohesive energies of 22 transition metals missed by 0.4 eV per atom on average, and a compound carries its elements' errors in proportion.", "The states at the Fermi level are averaged over about 0.1 eV.", "A label such as Ir1 counts that element's sites, in the structure's order.", "The formation energy is relative to ferromagnetic fcc Ni, fcc Rh and fcc Ir.", "Our list of phases has no other structure of this formula, so none was compared."], "structure": {"cell": {"a": 2.701, "c": 11.131}, "sites": [["Ni", "1a", 0, 0, 0], ["Rh", "1d", 0.5, 0.5, 0.5], ["Ir", "2g", 0, 0, 0.3258], ["Ir", "2h", 0.5, 0.5, 0.157]], "relaxed_in": "r²SCAN", "before_relaxation": {"source": "a calculated one from the Alexandria database", "space_group": "P4/mmm", "cell": {"a": 2.726, "c": 11.251}, "sites": [["Ni", "1a", 0, 0, 0], ["Rh", "1d", 0.5, 0.5, 0.5], ["Ir", "2g", 0, 0, 0.3258], ["Ir", "2h", 0.5, 0.5, 0.1583]]}}, "values": {"formation_energy_eV_per_atom": 0.009, "energy_above_hull_meV_per_atom": 30, "cohesive_energy_eV_per_atom": 6.42, "band_gap_eV": 0.0, "states_at_fermi_level_per_eV_per_atom": 0.96, "unenhanced_sommerfeld_coefficient_mJ_per_K2_per_mol_of_atoms": 2.25, "density_g_per_cm3": 19.02, "volume_Å3_per_atom": 13.54, "magnetic_order": "none", "formation_energy_with_spin_orbit_eV_per_atom": -0.001, "band_gap_with_spin_orbit_eV": 0.0, "states_at_fermi_level_with_spin_orbit_per_eV_per_atom": 0.95, "dimensions_of_bonding": 3, "is_polar": false, "nearest_neighbours_Å": {"Ni–Ir": 2.59, "Ir–Ir": 2.68, "Rh–Rh": 2.7}, "neighbours": {"Ni": "8 Ir at 2.59 Å and 4 Ni at 2.70 Å [cuboctahedron]", "Rh": "4 Rh at 2.70 Å and 8 Ir at 2.72 Å [cuboctahedron]", "Ir1": "8 Ir (4 at 2.68 and 4 at 2.70 Å) and 4 Rh at 2.72 Å [cuboctahedron]", "Ir2": "4 Ni at 2.59 Å and 8 Ir (4 at 2.68 and 4 at 2.70 Å) [cuboctahedron]"}, "lowest_mixture_of_other_formulas": [{"formula": "RhIr2", "space_group": "Immm", "share_of_atoms": 0.417, "formation_energy_eV_per_atom": -0.027, "structure_is_from": "Alexandria"}, {"formula": "NiIr", "space_group": "I4_1/amd", "share_of_atoms": 0.333, "formation_energy_eV_per_atom": -0.021, "structure_is_from": "Alexandria"}, {"formula": "RhIr8", "space_group": "I4/mmm", "share_of_atoms": 0.25, "formation_energy_eV_per_atom": -0.012, "structure_is_from": "Alexandria"}], "energy_above_that_mixture_meV_per_atom": 30}, "notes_on_the_results": {"notes": ["No lower state came from starting with parallel or opposed spins."]}, "run_times": {"relaxation_and_ground_state": ["The learned potential PET-OMat, first guess at the structure, which DFT may not use (6 atoms): 9 s on 4 vCPUs (AMD EPYC).", "r²SCAN single point, 19 runs: from 7 s (6 atoms, 600 k-points, light settings) to 31 s (12 atoms, 288 k-points, spin-polarised, light settings) on 4 vCPUs (AMD EPYC), summing to 5.1 min.", "r²SCAN single point (12 atoms, 288 k-points, spin-polarised, light settings): 13 s on 16 vCPUs (AMD EPYC).", "r²SCAN relaxation (6 atoms, 484 k-points, 5 steps): 16 s on 4 vCPUs (AMD EPYC).", "r²SCAN single point with band energies (6 atoms, 600 k-points, bands at 255 k-points): 19 s on 4 vCPUs (AMD EPYC).", "r²SCAN single point with density of states (6 atoms, 363 k-points, 2,904-point k-mesh for the density of states): 11 s on 4 vCPUs (AMD EPYC).", "r²SCAN+SOC single point with density of states (6 atoms, 363 k-points, 2,904-point k-mesh for the density of states): 21 s on 16 vCPUs (AMD EPYC).", "Together these used 33 vCPU-minutes."]}}